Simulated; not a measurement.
{"formula": "Fe3Pd3Pt2", "space_group": "Pmmm", "property": "magnetic ground state among collinear orders", "method": {"name": "r²SCAN", "program": "dft", "known_error": "On metals of V to Ni other than oxides and halides in our tests, it told rightly whether a magnet has a net moment or is an antiferromagnet in 82 of 96, made strong magnets' net moments 14% too large on average, and gave moments to 13 of 22 that have no magnetic order. Its competing phases and elements may have used any of our builds. Put on one zero, their energies agreed within 0.13 meV per atom in nine of ten, but about one magnetic run in fifty ended in another state."}, "notes": ["The moments are spins alone, and a site's is that within a sphere whose radius is about 0.4 of its atom's shortest bond.", "A label such as Fe1 counts that element's sites, in the structure's order.", "The values with spin–orbit coupling rest on a further run, with no atom moved and the spins started along c. All the others leave it out.", "Moments that are too large can reverse the polarisation's sign, as they do in iron.", "r²SCAN puts the magnetic metals Cr, Fe and Co too low in energy beside many of their compounds, so one that has been made can seem unstable, most of all where that element is among its competing phases.", "In our tests r²SCAN made most magnetic metals' net moments too large, a few by over half. A weak moment can be several times too large, and even a large one may not be real."], "caution": "Some of these results are doubtful; see the notes after them.", "values": {"magnetic_order": "ferromagnetic", "kind_of_order_is_decided_in_this_method": true, "net_moment_μB_per_formula_unit": 11.68, "magnetisation_T": 1.2, "site_moments_μB": {"Fe1": 3.31, "Fe2": 3.53, "Fe3": 3.3, "Pd1": 0.33, "Pd2": 0.38, "Pt": 0.43}, "spin_polarisation_at_fermi_level_percent": -45, "with_spin_orbit": {"sizes_of_spin_moments_μB": {"Fe": {"from": 3.29, "to": 3.52}, "Pd": 0.36, "Pt": 0.42}, "net_spin_moment_μB_per_formula_unit": 11.63}, "without_it_on_the_same_k_points": {"sizes_of_spin_moments_μB": {"Fe": {"from": 3.3, "to": 3.53}, "Pd": 0.37, "Pt": 0.43}, "net_spin_moment_μB_per_formula_unit": 11.71}, "list_of_orders": [{"order": "parallel spins", "energy_meV_per_magnetic_atom": 0}, {"order": "spins opposed in none of the Fe1–Fe3 pairs at 2.74 Å, half of the Fe1–Fe2 pairs at 3.78 Å and none of the Fe1–Fe1 pairs at 3.88 Å", "energy_meV_per_magnetic_atom": 29}, {"order": "spins opposed in none of the Fe1–Fe3 pairs at 2.74 Å, all of the Fe1–Fe2 pairs at 3.78 Å and none of the Fe1–Fe1 pairs at 3.88 Å", "energy_meV_per_magnetic_atom": 31}, {"order": "spins opposed in all of the Fe1–Fe3 pairs at 2.74 Å, all of the Fe1–Fe2 pairs at 3.78 Å and none of the Fe1–Fe1 pairs at 3.88 Å", "energy_meV_per_magnetic_atom": 42}]}, "structure": {"cell": {"a": 3.846, "b": 3.889, "c": 7.572}, "sites": [["Fe", "1a", 0, 0, 0], ["Fe", "1c", 0, 0, 0.5], ["Fe", "1f", 0.5, 0.5, 0], ["Pd", "1h", 0.5, 0.5, 0.5], ["Pd", "2r", 0, 0.5, 0.2423], ["Pt", "2s", 0.5, 0, 0.2412]], "relaxed_in": "r²SCAN", "starting_structure": "a calculated one from the Alexandria database"}, "ground_state": {"method": "r²SCAN", "program": "dft", "energy_above_hull_meV_per_atom": 16}, "notes_on_the_results": {"notes": ["By their coarse meshes of k-points, the list's energies can be several meV off.", "The polarisation is averaged over about 0.1 eV, and is negative since it favours the minority spin.", "This is the lowest state found from 17 collinear starts. The list's distances and energies, per Fe, are from rougher runs with fewer k-points, on the structure relaxed from parallel spins. With the two compared states relaxed and with the full k-points, the best other state (spins opposed in all of the Fe1–Fe3 pairs at 2.74 Å, all of Fe1–Fe2 at 3.78 Å and none of Fe1–Fe1 at 3.88 Å) lies 14.8 meV per Fe higher. The list leaves out further states, from +86 up.", "The best other state, which lay at +42 meV per Fe in the rougher runs, has relaxed into a structure that differs from the ground state's by a strain of up to 3.2% and shifts of up to 0.04 Å. A start with parallel spins that is relaxed from there reaches no clearly lower form."]}}